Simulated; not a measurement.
{"formula": "Nd2MgSnO6", "space_group": "P2_1/c", "property": "effective masses", "method": {"name": "r²SCAN without spin–orbit coupling or phonons, as the bare bands' conductivity masses, averaged over each edge's carriers at 300 K", "program": "Our DFT code and BoltzTraP2 26.3.1"}, "notes": ["A carrier's mass is the harmonic mean over directions.", "The distance to the next band is the least at one k-point, among the states within 0.1 eV of the edge.", "Real 4f levels, which are left out, can lie within the gap, and then take the place of a band edge.", "Coordinates of k are in the reciprocal axes of the conventional cell.", "The remaining notes are on the crystal's structure and ground state.", "Nd is calculated as trivalent, with its 4f electrons held in the core, so their moment and levels are left out. Its PAW file is pslibrary's, regenerated with an added f projector that was set by agreement with VASP.", "The gap in r²SCAN is usually too narrow, but the 4f levels that are left out, above all Pr's and Tb's, can really lie inside a wide gap, and make the real one narrower still.", "The ground state's values with spin–orbit coupling are our DFT code's without it, plus the changes that VASP finds in r²SCAN, since our DFT code can't add it with our PAW files that hold 4f electrons in the core."], "caution": "Some of these results are doubtful; see the notes after them.", "values": {"electron_mass_mₑ": 0.51, "electron_masses_by_direction_mₑ": {"along b": 0.46, "at 6° from a": 0.51, "at 6° from the normal to the ab plane": 0.56}, "electron_density_of_states_mass_mₑ": 0.5, "effective_density_of_conduction_states_at_300_K_per_cm3": 8.8e+18, "conduction_bottom_at": "Γ", "distance_to_the_next_conduction_band_eV": 0.93, "hole_mass_mₑ": 5.7, "hole_masses_by_direction_mₑ": {"along b": 4.7, "at 20° from [101]": 5.9, "at 15° from [10−1]": 6.8}, "hole_density_of_states_mass_mₑ": 9.4, "effective_density_of_valence_states_at_300_K_per_cm3": 7.3e+20, "valence_top_at": "zone-boundary point k = (0.5, 0, 0)", "distance_to_the_next_valence_band_eV": 0.0}, "structure": {"cell": {"a": 5.538, "b": 5.748, "c": 9.663, "beta": 124.67}, "sites": [["Nd", "4e", 0.2337, 0.056, 0.7494], ["Mg", "2a", 0, 0, 0], ["Sn", "2d", 0.5, 0, 0.5], ["O", "4e", 0.1494, 0.2003, 0.4471], ["O", "4e", 0.2464, 0.7045, 0.4453], ["O", "4e", 0.3533, 0.0347, 0.2514]], "relaxed_in": "r²SCAN", "starting_structure": "a calculated one from the Open Quantum Materials Database"}, "ground_state": {"method": "r²SCAN", "program": "our DFT code", "energy_above_hull_meV_per_atom": 0, "magnetic_order_without_4f_moments": "none"}, "notes_on_the_results": {"on_the_method": {"known_error": "We have no test on bands as narrow as its holes', whose masses depend strongly on the functional, and whose real carriers often hop as small polarons."}}, "run_times": {"this_property": ["Our DFT code, r²SCAN single point with band energies, 6 runs (20 atoms, 36 k-points): from 10 s (bands at 67 k-points) to 28 s (bands at 320 k-points) on 16 vCPUs (AMD EPYC), summing to 96 s.", "BoltzTraP2, band interpolation and Boltzmann transport (20 atoms, 10 bands, 621 irreducible k-points): 28 s on 4 vCPUs (AMD EPYC).", "Together these used 27 vCPU-minutes."]}}